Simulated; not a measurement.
{"formula": "Ba2Sr3InGa5", "space_group": "P-6m2", "property": "optical response and colour of a metal", "method": {"name": "r²SCAN", "program": "dft", "known_error": "In our tests on 21 metals, its reflectance near 633 nm missed the measured one by 4 percentage points in the median, but by 19 to 28 in copper, TiN and AuAl₂, and in an earlier test by 38 in VN."}, "notes": ["The spectrum is that of independent particles, without local fields or spin–orbit coupling. The free electrons' damping isn't calculated, but taken as 0.1 eV. The transitions between bands are smeared by 0.1 eV, and their lifetimes, which would smooth peaks and dips, are left out.", "A reflectance is a flat surface's at normal incidence, and the colour is that of its mirror reflection in daylight. They and ε are means over polarisations. The film is free-standing and has that mean ε, and the sunlight is AM1.5G. The sphere is far smaller than the wavelength, and a value for a range is a mean over photon energy.", "The lowest plasmon is taken as the first energy at which ε₁ rises through zero with an ε₂ under 2, or under 5 if that zero is sharp. The strongest peak of energy loss can lie far higher. Over 8 eV ε₁ often grazes zero, so the plasmon can be many eV wide, and another zero could have counted. Its energy hasn't been tested against measurement."], "values": {"unscreened_plasma_energy_of_free_electrons_eV": 2.38, "polarisation_of_plasmon_and_onset": "none, as they are those of the mean ε", "lowest_plasmon_eV": 10.59, "interband_onset_eV": null, "reflectance_percent": {"450 nm": 48, "550 nm": 52, "633 nm": 49, "650 nm": 49}, "permittivity_at_633_nm": {"ε1": 0.85, "ε2": 15}, "interband_ε2": {"0.5 eV": 47, "0.75 eV": 39, "1 eV": 33, "1.25 eV": 26, "1.5 eV": 20, "2 eV": 16, "3 eV": 11, "5 eV": 5.6}, "colour_CIELAB": {"L*": 76, "a*": -3, "b*": 3, "C*": 4}, "sunlight_absorbed_by_an_opaque_piece_percent": 45, "daylight_through_a_10_nm_film_percent": 29, "width_of_hyperbolic_range_eV": 0.0, "absorption_of_a_small_sphere_in_water_um2_per_um3": {"400 to 700 nm": 19, "700 to 1350 nm": 6.6}, "mean_interband_ε2_from_800_to_2500_nm": 32}, "structure": {"cell": {"a": 5.891, "c": 10.755}, "sites": [["Ba", "2g", 0, 0, 0.2015], ["Sr", "1c", "1/3", "2/3", 0], ["Sr", "2i", "2/3", "1/3", 0.333], ["In", "1e", "2/3", "1/3", 0], ["Ga", "2h", "1/3", "2/3", 0.3195], ["Ga", "3k", 0.1549, 0.8451, 0.5]], "relaxed_in": "r²SCAN", "starting_structure": "a calculated one from the Open Quantum Materials Database"}, "ground_state": {"method": "r²SCAN", "program": "dft", "energy_above_hull_meV_per_atom": 38, "magnetic_order": "none"}, "notes_on_the_results": {"notes": ["The mean ε₁ first rises through zero at 0.51 eV, but with an ε₂ of 51 that is too damped to count as a plasmon. The lowest zero that is sharp, or has little loss, is the plasmon at 10.59 eV.", "The mean ε₂ of the transitions between bands is already over 1 at 0.3 eV, the lowest energy that is looked at, so no onset is given. A clear window, in which it stays under 1 just above the plasmon, is looked for only where the plasmon lies under 5 eV.", "At 633 nm, by axis, ε is −0.24 + 15i across c and 3.0 + 16i along c. Depending on the polarisation, it reflects 50% across c and 47% along c, a contrast of 3 points.", "The absorption of a small sphere of it in water has no strong, clear peak between 0.5 and 5 eV, but rises to 95 μm² per μm³ by 5 eV. The sphere's plasmon needs ε₁ near −3.5 and a small ε₂.", "From 2.45 eV to 2.90 eV, ε₁ is negative for one polarisation and positive for another, and that is the widest of several such stretches. But to count as hyperbolic it has to be larger in size than ε₂ in both, and no such range is 0.05 eV wide. Within that stretch it comes nearest at 2.72 eV, where ε is −2.2 + 12i across c and 2.0 + 12i along c."]}, "run_times": {"this_property": ["r²SCAN single point with independent-particle optics (11 atoms, 256 k-points, 178 bands, k·p interpolation between the k-points): 2.8 min on 4 vCPUs (AMD EPYC)."]}}